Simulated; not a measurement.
{"formula": "AuAsP2O8", "space_group": "C2/m", "property": "refractive index and optical absorption", "method": {"name": "r²SCAN by independent particles, moved to HSE06's gap, without excitons, local fields, phonons or spin–orbit coupling", "program": "dft", "known_error": "In our tests on 54 crystals with direct gaps over 1.2 eV, it missed the refractive index measured below the gap by 3% on average, while Abbe numbers were about a quarter too high, and absorption near the edge was often only half the measured."}, "notes": ["If p, d or f levels of Au form a band edge, spin–orbit coupling mixes them, which can brighten a weak or forbidden transition, though not one that parity forbids, and can shrink the spread between polarisations.", "The onsets share the error of HSE06's gap. In our tests on 150 semiconductors to which it gave 1 to 4 eV, HSE06 missed the measured gap by 0.3 eV on average, and was up to about 1 eV too narrow in ionic ones.", "The remaining notes are on the crystal's structure and ground state.", "In our tests on compounds of Rh, Ir, Pd, Pt or Au with oxygen or a halogen, the gap in r²SCAN was typically 30 to 50% narrower than HSE06's, which may itself be too wide.", "With spin–orbit coupling a gap in r²SCAN is usually too narrow, so it needn't be nearer the real one than the gap without."], "caution": "Some of these results are doubtful; see the notes after them.", "structure": {"cell": {"a": 7.888, "b": 5.004, "c": 8.444, "beta": 99.98}, "sites": [["Au", "2a", 0, 0, 0], ["As", "2c", 0, 0, 0.5], ["P", "4i", 0.3206, 0, 0.3192], ["O", "4i", 0.2163, 0, 0.4584], ["O", "4i", 0.2267, 0, 0.1517], ["O", "8j", 0.0585, 0.2512, 0.6552]], "relaxed_in": "r²SCAN", "starting_structure": "a calculated one from the Alexandria database"}, "values": {"refractive_index_at_long_wavelengths": 1.73, "electronic_permittivity": 2.99, "refractive_index_at_589_nm": 1.76, "refractive_index_at_589_nm_by_polarisation": {"at 34° from a": 1.73, "along b": 1.73, "at 44° from c": 1.83}, "birefringence_at_long_wavelengths": 0.08, "birefringence_at_589_nm": 0.102, "abbe_number": 26, "onset_of_direct_absorption_at_1_per_μm_eV": 3.28, "onset_above_band_gap_eV": 0.26, "onset_of_direct_absorption_at_10_per_μm_eV": 5.89, "direct_absorption_at_589_nm_per_μm": 0, "efficiency_of_an_ideal_solar_cell_0.5_μm_thick_by_direct_absorption_percent": 2.2}, "ground_state": {"method": "r²SCAN", "program": "dft", "energy_above_hull_meV_per_atom": 49, "magnetic_order": "none"}, "notes_on_the_results": {"notes": ["Every transition is moved up by 1.02 eV, which makes the least direct gap 3.19 eV, as in HSE06. The band gap in HSE06 is 3.02 eV, and without phonons nothing is absorbed between the two.", "The transition across r²SCAN's least direct gap, at Γ, is forbidden or nearly so: its Kane energy 2|p|²/m is under 0.01 eV. No transition at that point up to 3.0 eV higher has a mean Kane energy of 1 eV.", "Some polarisation reaches 1 per μm at 3.26 eV, and at 3.42 eV all of them do, a spread of 0.16 eV. The first polarisation lies at 37° from a and the last along b, 90° apart.", "Up to 10 eV, the mean ε₂, smoothed, has peaks of 0.63 at 3.6 eV, 0.88 at 6.1 eV and 2.2 at 9.2 eV.", "Sunlight (AM1.5G) offers 1.7 mA/cm² above the band gap of 3.02 eV, of which a film 500 nm thick on a mirror, with no reflection at its front, absorbs 0.9 by direct transitions. With only the radiative loss of a perfect absorber with that gap, a film's efficiency would be 2.2%.", "Spin–orbit coupling, which is left out, narrows the least direct gap by 0.32 eV, and may move the onsets by as much. A solar cell's efficiency could be far from this one."]}, "run_times": {"this_property": ["HSE06 single point with band energies (12 atoms, 64 k-points, bands at 5 k-points): 17 s on 16 vCPUs (AMD EPYC).", "r²SCAN single point with independent-particle optics, 2 runs (12 atoms, 108 k-points): 14 s (1 k-point for the optics, 18 empty bands) and 2.2 min (36 empty bands) on 4 vCPUs (AMD EPYC).", "Together these used 14 vCPU-minutes."]}}